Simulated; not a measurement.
{"formula": "Sr2Pd4AuBi3", "space_group": "P-4m2", "property": "electric field gradients and quadrupole couplings", "method": {"name": "r²SCAN+rVV10", "program": "our DFT code", "known_error": "These runs use's own PAW data, which differ from the ground state's."}, "notes": ["Spin–orbit coupling is left out, which can move the gradients at and beside Au and Bi. In our tests it moved some heavy elements' by next to nothing, and Bi's in Bi₂Se₃ by over half."], "caution": "Some of these results are doubtful; see the notes after them.", "structure": {"cell": {"a": 4.762, "c": 10.598}, "sites": [["Sr", "2g", 0, 0.5, 0.2531], ["Pd", "1a", 0, 0, 0], ["Pd", "1b", 0.5, 0.5, 0], ["Pd", "2g", 0, 0.5, 0.6212], ["Au", "1c", 0.5, 0.5, 0.5], ["Bi", "1d", 0, 0, 0.5], ["Bi", "2g", 0, 0.5, 0.8724]], "relaxed_in": "r²SCAN+rVV10", "starting_structure": "a calculated one from the Alexandria database"}, "values": {"sites": {"Sr": {"Vzz_1e21_V_per_m2": -0.69, "asymmetry": 0.78, "isotope": "87Sr", "quadrupole_coupling_size_MHz": 5.1, "highest_NQR_line_MHz": 0.806}, "Pd1": {"Vzz_1e21_V_per_m2": 2.33, "asymmetry": 0.0, "isotope": "105Pd", "quadrupole_coupling_size_MHz": 37.1, "highest_NQR_line_MHz": 11.1}, "Pd2": {"Vzz_1e21_V_per_m2": 2.66, "asymmetry": 0.0, "isotope": "105Pd", "quadrupole_coupling_size_MHz": 42.5, "highest_NQR_line_MHz": 12.8}, "Pd3": {"Vzz_1e21_V_per_m2": 1.02, "asymmetry": 1.0, "isotope": "105Pd", "quadrupole_coupling_size_MHz": 16.3, "highest_NQR_line_MHz": 4.32}, "Au": {"Vzz_1e21_V_per_m2": 12.3, "asymmetry": 0.0, "isotope": "197Au", "quadrupole_coupling_size_MHz": 163, "highest_NQR_line_MHz": 81.3}, "Bi1": {"Vzz_1e21_V_per_m2": -24.5, "asymmetry": 0.0, "Vzz_axis": "along c", "isotope": "209Bi", "quadrupole_coupling_size_MHz": 250, "highest_NQR_line_MHz": 41.7}, "Bi2": {"Vzz_1e21_V_per_m2": 3.81, "asymmetry": 0.07, "Vzz_axis": "along c (towards a neighbouring Pd)", "isotope": "209Bi", "quadrupole_coupling_size_MHz": 38.8, "highest_NQR_line_MHz": 6.47}}}, "ground_state": {"method": "r²SCAN+rVV10", "program": "our DFT code", "energy_above_hull_meV_per_atom": 28, "magnetic_order": "none"}, "notes_on_the_results": {"notes": ["The gradients are for atoms at rest. Vzz is the tensor's principal value of largest size. A coupling is the size of eQVzz/h, for the isotope's tabulated quadrupole moment Q (Stone, IAEA, INDC(NDS)-0833, 2021, and for Bi arXiv:2503.19488). A site's number counts its element's sites in the structure's order.", "At Bi2, a coarser mesh of k-points changes the gradient by 14%.", "By Löwdin's projections in our DFT code, Bi1's p orbital along the axis of Vzz holds 1.22 electrons, and the two across it 1.14 each on average; Bi2's p orbital along the axis of Vzz holds 1.12 electrons, and the two across it 1.18 each on average. These counts move charge from anions to cations, so they compare only between sites with like neighbours, and to about 0.03 electron. In our tests an imbalance of under 0.2 electron followed the gradient poorly.", "The gradient at Pd1, Pd2 and Pd3 is what is left of large parts that cancel. In our repeats of gradients over 0.3 × 10²¹ V/m² that passed our other checks, our DFT code's and VASP's sizes differed by over a quarter at 3 of 36 sites of Pd.", "The gradient at Au is less sure than the known error says. Those of linear gold(I) were 11 to 38% too small, and those of square-planar gold(III) up to 1.9 mm/s off, most of all where the measured one is near zero.", "At Sr, Pd1, Pd2, Pd3 and Au, a coarser mesh of k-points may change the gradient by up to a quarter, or by 0.04 × 10²¹ V/m² where it is small.", "Where the asymmetry is near 1, Vzz's sign and axis say little."]}, "run_times": {"this_property": ["Our DFT code, r²SCAN+rVV10 single point with electric field gradients (10 atoms, 1,620 k-points): 3.9 min on 4 vCPUs (Intel Xeon).", "Our DFT code, r²SCAN+rVV10 single point with electric field gradients on a coarser k-mesh as a check (10 atoms, 768 k-points): 35 s on 4 vCPUs (Intel Xeon).", "Our DFT code, r²SCAN+rVV10 single point (10 atoms, 384 k-points): 64 s on 4 vCPUs (AMD EPYC).", "Together these used 22 vCPU-minutes."]}}